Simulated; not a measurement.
{"formula": "SrNiAl4", "space_group": "Cmcm", "property": "Bader charges", "method": {"name": "r²SCAN, with Bader's analysis of the density", "program": "our DFT code", "known_error": "In our tests on over 100 crystals, our DFT code's and VASP's mean charges of an element differed by 0.01 e in the median, and by about 0.3 e at most, in perchlorates, where our DFT code's match a calculation with all the electrons."}, "notes": ["Sites are numbered by element in the order of the structure's list, and are given only where an element's atoms differ by 0.05 e or more.", "A Bader charge is not an oxidation state: in a salt it's usually smaller, and in an alloy it also counts how the atoms share the space.", "Our own script averages the atoms' charges, and gives any maximum of the density on a bond between two like atoms of a non-metal or metalloid to those atoms.", "Electrons between the atoms, as in an electride, count as an atom's unless the density has a maximum there."], "structure": {"cell": {"a": 4.135, "b": 16.077, "c": 6.721}, "sites": [["Sr", "4c", 0, 0.3823, 0.25], ["Ni", "4c", 0, 0.7249, 0.25], ["Al", "4a", 0, 0, 0], ["Al", "4c", 0, 0.5811, 0.25], ["Al", "8f", 0, 0.1937, 0.0566]], "relaxed_in": "r²SCAN", "starting_structure": "a guess, made by putting other elements into another crystal's structure, and relaxing or resizing it with learned potentials"}, "values": {"mean_charges_e": {"Sr": 1.2, "Ni": -3.31, "Al": 0.53}, "charges_of_unlike_sites_e": {"Al1": -0.46, "Al2": 0.43, "Al3": 1.07}, "mean_basin_volumes_Å3": {"Sr": 17.6, "Ni": 28.1, "Al": 16.5}}, "ground_state": {"method": "r²SCAN", "program": "our DFT code", "energy_above_hull_meV_per_atom": 76, "magnetic_order": "none"}, "notes_on_the_results": {"notes": ["The remaining notes are on the crystal's structure and ground state.", "Another structure of this formula, one from Alexandria in space group Pmma, lies 60 meV per atom below the crystal."]}, "run_times": {"this_property": ["Our DFT code, r²SCAN single point with Bader charges (12 atoms, 384 k-points): 43 s on 4 vCPUs (Intel Xeon)."]}}